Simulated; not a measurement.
{"step": "SiH4* → SiH3* + H*", "covered_by": "Si*, 18 in the cell, or 11.8 a nm²", "face": "TaSi₂(10-12)", "about": "Part of a network of reactions for the thermal atomic layer deposition of TaSi2 on itself. The slab was cut from the crystal at rev-vdW-DF2's lattice (a = 4.800, c = 6.586 Å), and is 7.6 Å thick, with its lowest 52% of atoms held and Si outermost. In rev-vdW-DF2 it had the lowest surface energy of 24 endings of 6 low-index faces that aren't polar, each in its smallest cell, at chemical potentials midway between those of the film's equilibria with its two neighbouring solids. In rev-vdW-DF2's tests of this slab with Cl, CO and an adatom, a finer k-mesh than the energies' moved an energy of adsorption by up to 0.009 eV (0.6%), a wider cell (where the site was the same) by 0.01 eV (0.7%), and more held layers by 0.06 eV (3.8%), where the percentages are of those energies' mean size.", "method": "Plane-wave PAW DFT in our DFT code. rev-vdW-DF2 made the structures and vibrations, from starts that learned potentials proposed, and r²SCAN+rVV10, optB88-vdW and RPBE are single points on those structures. optB88-vdW is close kin to rev-vdW-DF2, so their agreement shows little. RPBE has no dispersion, so it binds large fragments too weakly, to the slab and to each other. A star marks what is adsorbed. Energies are electronic, with no zero-point energy unless they say so. PET-MAD ran with D3 dispersion. The slab is Ta27Si60, with its lowest 45 atoms held, in a cell of 1.53 nm² by 27.5 Å, with a dipole correction. Its k-mesh is 2×2 shifted for structures and 3×3 shifted for energies, which are extrapolated from a Gaussian smearing of 0.2 eV. Each energy had a search for lower electronic states. rev-vdW-DF2's also tested for a magnet, and the other methods have spin only where it found one. In a bond or a structure the slab's atoms are marked (s) and the layer's (l), and z is from the slab's highest atom under the layer alone. Atoms count as bonded within 1.22 times the sum of their covalent radii plus 0.1 Å, and hollows of different stacking aren't told apart. Wavenumbers are with the slab held still, so by the reduced mass the stretch of a bond to one of its atoms is too low, by up to about half where that atom is much the lighter. The layer is held still too, so the stretch of a heavy atom's bond to one of its light atoms can be several times too low. The layer serves as the surface. Its atoms stay near their places in the lowest arrangement found in which all touch the slab, and none of the slab's moves by over about 1.8 Å. Each energy is taken against that layer alone. Whatever the equation names is added to the whole layer. Whether such a layer would form, or last at a process's temperature, isn't tested here. Each reactant and product is at its lowest found, in a cell of its own with the whole layer. But SiH4* was sought by landing the free molecule, so a lower form may lie behind a barrier. A path may pass through such a form, and the values still count from the given one.", "the_layer_alone_in_rev-vdW-DF2": {"copies_by_their_bonds": {"Si to 1 Si and 1 Ta": 5, "Si to 3 Si and 1 Ta": 4, "Si to 2 Si and 2 Ta": 4, "Si to 1 Si": 2, "Si to 4 Si and 2 Ta": 1, "Si to 1 Si and 2 Ta": 1, "no bond to the slab": 1}, "contacts_of_bonding_length_between_copies": {"Si–Si": 20}, "it_rebuilds_the_face": "It moves atoms of the slab by up to about 1.6 Å."}, "search": "The learned potential PET-MAD began 18 scans and 40 guesses with the bonds half made, and refined the lowest. DFT tried 3 of its lowest paths, and a lower one may exist. Moves between sites are taken to be faster than the step.", "known_errors": ["Against 15 barriers of small molecules on Ru, Rh, Ir and NiAl, derived from measurements (three are those of functionals that match molecular beams, one of them RPBE), the mean absolute error was 0.41 eV (46% of the mean size) in rev-vdW-DF2, 0.50 (55%) in r²SCAN+rVV10, 0.35 (39%) in optB88-vdW and 0.16 (18%) in RPBE. On average rev-vdW-DF2 put the 7 from the gas 0.56 eV (77%) too low, the 5 splittings on the surface 0.29 eV (31%) too low and the 3 recombinations 0.28 eV (22%) too high. In rev-vdW-DF2, 29 differences between them of over 0.2 eV (0.87 on average) were 58% off, and 86% had the right sign. So rev-vdW-DF2 missed our pass mark (0.2 eV and 25%, with differences under 50% off and 85% right in sign). RPBE met it. Trends between faces are barely tested. No measured case had a halogen, a precursor or a large ligand, or was on Mo or a silicide.", "That check is of clean faces. Among spectators only two values were checked, water's binding among O on Ru and CO's barrier to burning among O on Rh (with 0.44 of a layer, against the measured 0.5), and the mean absolute error was 0.18 eV (20% of the mean size) in rev-vdW-DF2, 0.33 (37%) in r²SCAN+rVV10, 0.18 (21%) in optB88-vdW and 0.27 (30%) in RPBE. These are too few for a pass.", "A lower arrangement may exist. A fragment that is no step's reactant has seldom had such a start.", "Of 161 random states and tops on covered faces, a search twice as long from another seed found one lower by over 0.1 eV for 29 (18%), by 1.12 eV at most, and only a higher one for 25. It found one for 1 of the 2 that had none.", "In 14 random cases with no spin in the narrower cells, VASP's r²SCAN+rVV10 gave the saddles' heights over their two ends within 0.008 eV of this program's on average (1.0% of their mean size), and 0.04 eV at worst."], "outcome": "The top is a saddle that was converged on DFT's forces, with a negative curvature along its mode. DFT relaxations from its two sides gave the structures before and after it. Those could stop at 0.05 eV/Å, so either may be a shelf and no true minimum.", "top_above_the_reactants_eV": {"covered": {"rev-vdW-DF2": 0.55, "r²SCAN+rVV10": 0.5, "optB88-vdW": 0.63, "RPBE": 0.48, "range": "0.15 eV, 28% of their mean size (0.13 eV without RPBE)"}, "clean": {"rev-vdW-DF2": 0.05, "r²SCAN+rVV10": 0.06, "optB88-vdW": 0.07, "RPBE": 0.07}}, "top_above_the_free_molecule_eV": {"covered": {"rev-vdW-DF2": 0.23, "r²SCAN+rVV10": 0.18, "optB88-vdW": 0.25, "RPBE": 0.7, "range": "0.52 eV, 153% of their mean size (0.07 eV without RPBE)", "signs": "agree"}, "clean": {"rev-vdW-DF2": -0.76, "r²SCAN+rVV10": -0.85, "optB88-vdW": -0.58, "RPBE": -0.13}}, "top_above_the_products_eV": {"covered": {"rev-vdW-DF2": 1.64, "r²SCAN+rVV10": 1.87, "optB88-vdW": 1.7, "RPBE": 1.74, "range": "0.23 eV, 13% of their mean size (0.23 eV without RPBE)"}, "clean": {"rev-vdW-DF2": 0.48, "r²SCAN+rVV10": 0.59, "optB88-vdW": 0.57, "RPBE": 0.46}}, "reaction_energy_eV": {"covered": {"rev-vdW-DF2": -1.09, "r²SCAN+rVV10": -1.37, "optB88-vdW": -1.07, "RPBE": -1.26, "range": "0.30 eV, 25% of their mean size (0.30 eV without RPBE)", "signs": "agree"}, "clean": {"rev-vdW-DF2": -0.43, "r²SCAN+rVV10": -0.53, "optB88-vdW": -0.5, "RPBE": -0.39}}, "rise_of_the_top_from_the_clean_face_eV": {"rev-vdW-DF2": 0.99, "r²SCAN+rVV10": 1.03, "optB88-vdW": 0.83, "RPBE": 0.83, "range": "0.20 eV, 22% of their mean size (0.20 eV without RPBE)", "signs": "agree"}, "rates": {"about": "By transition-state theory, at kT/h over the highest in free energy of the top and the two sides, with no tunnelling, diffusion or count of equivalent paths. Where two fragments meet, a constant is per site, and is to be multiplied by both coverages. The adsorbate's atoms vibrate harmonically on a rigid slab, with imaginary modes and those under 50 cm⁻¹ raised to that, which understates the entropy of what is loosely bound. They leave out the layer's own vibrations and the entropy of its arrangements.", "°C": [200, 300, 400], "forward": {"rev-vdW-DF2_zero_point_change_to_the_top_eV": -0.08, "rev-vdW-DF2_prefactor_over_the_top_at_300_°C_per_s": "4.4e+11", "log10_rate_constant_per_s": {"rev-vdW-DF2": [6.7, 7.5, 8.1], "r²SCAN+rVV10": [7.2, 8.0, 8.6], "optB88-vdW": [5.8, 6.9, 7.6], "RPBE": [7.4, 8.1, 8.7], "range": [1.6, 1.2, 1.1], "range_without_RPBE": [1.4, 1.1, 1.0]}}, "backward": {"rev-vdW-DF2_zero_point_change_to_the_top_eV": -0.08, "rev-vdW-DF2_prefactor_over_the_top_at_300_°C_per_s": "2.6e+12", "log10_rate_constant_per_s": {"rev-vdW-DF2": [-4.3, -1.3, 0.7], "r²SCAN+rVV10": [-6.7, -3.3, -0.9], "optB88-vdW": [-4.9, -1.8, 0.3], "RPBE": [-5.3, -2.2, 0.0], "range": [2.4, 2.0, 1.6], "range_without_RPBE": [2.4, 2.0, 1.6]}}, "from_the_gas": {"about": "Of an ideal gas that is trapped at every collision, and then either leaves or takes this step, on 15 sites a nm².", "collisions_per_site_and_s_at_10_Pa": [14000.0, 13000.0, 12000.0], "log10_chance_per_collision": {"rev-vdW-DF2": [-4.5, -4.0, -3.6], "r²SCAN+rVV10": [-4.0, -3.6, -3.3], "optB88-vdW": [-4.7, -4.2, -3.8], "RPBE": [-9.5, -8.1, -7.2], "range": [5.5, 4.5, 3.9], "range_without_RPBE": [0.7, 0.6, 0.5]}}}, "in_rev-vdW-DF2": {"apart": {"SiH4*": "no bond to the slab", "H*": "H to 1 Si", "SiH3*": "Si to 1 Si"}, "along_the_path": {"before": {"eV_against_the_top_on_the_structures_mesh": -0.46, "parting_Si1–H4_Å": 1.5, "bonded": "no bond to the slab"}, "top": {"eV_against_the_top_on_the_structures_mesh": 0.0, "parting_Si1–H4_Å": 1.72, "bonded": "Si to 1 Si; H to 1 Si"}, "after": {"eV_against_the_top_on_the_structures_mesh": -1.2, "parting_Si1–H4_Å": 3.9, "bonded": "Si to 1 Si; H to 1 Si"}}, "at_the_top": {"bonds_to_the_slab_Å": {"Si1–Si(l)": [2.73], "H4–Si(l)": [1.77]}, "own_bonds_Å": {"Si1–H2": 1.49, "Si1–H3": 1.5, "Si1–H4": 1.72, "Si1–H5": 1.51}, "bader_charge_e": -0.18, "bader_charges_e": {"Si1": 2.25, "H2": -0.64, "H3": -0.64, "H4": -0.52, "H5": -0.63}, "work_function_eV": {"the_layer_alone": 4.92, "with_it": 4.83}, "wavenumbers_cm-1": "373i 61 113 172 283 404 567 722 816 860 947 1165 2038 2122 2159", "structure_Å": "Si1 0.00 0.00 3.06; H2 -0.49 -0.91 4.13; H3 -0.34 1.43 3.32; H4 0.20 -0.91 1.61; H5 1.51 -0.03 3.11; Si(l) -2.32 -0.17 1.63; Si(l) 0.39 -1.98 0.21"}}, "notes": ["SiH4* is bound differently on the clean face (Si to 1 Si and 2 Ta; H to 1 Ta (×2)), so the two faces' values are of unlike states.", "SiH4* is taken as it lands from the gas, with no full bond from its Si to the slab. A form with one may be much lower, and may be the one in which it lands on another face.", "The two faces' tops are bound in unlike ways, so their difference includes a change of path.", "In RPBE the reactant lies above the free molecule at this structure, so barriers and rates from that state mean little there."], "doubts": ["Some of these results are doubtful; see the notes after them."], "notes_on_the_results": {"doubts": ["In rev-vdW-DF2 2 of 4 starts of SiH4* on the clean face didn't stay as they were. The lowest of those became SiH3* + H*, 0.23 eV above the given state, which may be short-lived."]}, "run_times": ["a search for a fragment's layers with the learned potential PET-MAD (120 atoms): 3,167 s on 16 vCPUs (AMD EPYC).", "anneals by molecular dynamics, and relaxations with a learned potential, and not DFT (105 atoms): 94 s on one shared H100.", "relaxations with a learned potential, and not DFT (105 atoms): 2 s on one shared H100.", "rev-vdW-DF2 relaxation of a slab in our DFT code, 4 runs (105 atoms): 73 to 184 s each on 16 vCPUs (AMD EPYC).", "rev-vdW-DF2 single point on a slab in our DFT code, with a search for lower electronic states, 4 runs (105 to 110 atoms): 32 to 478 s each on 16 vCPUs (AMD EPYC).", "a search for a fragment's poses with the learned potential PET-MAD (110 atoms): 285 s on 16 vCPUs (AMD EPYC).", "a search for a step's saddles with the learned potential PET-MAD (110 atoms): 1,929 s on 16 vCPUs (Intel Xeon).", "rev-vdW-DF2 search for a saddle and its ends in our DFT code, with the learned potential PET-MAD choosing the steps (110 atoms): 1,258 s on 16 vCPUs (AMD EPYC).", "r²SCAN+rVV10 single point on a slab in our DFT code, with a search for lower electronic states, 2 runs (105 to 110 atoms): 628 to 761 s each on 16 vCPUs (Intel Xeon).", "optB88-vdW single point on a slab in our DFT code, with a search for lower electronic states, 2 runs (105 to 110 atoms): 74 to 83 s each on 16 vCPUs (AMD EPYC).", "RPBE single point on a slab in our DFT code, with a search for lower electronic states, 2 runs (105 to 110 atoms): 79 to 197 s each on 16 vCPUs (AMD EPYC, Intel Xeon).", "rev-vdW-DF2 force constants of an adsorbate by finite differences in our DFT code (110 atoms): 1,488 s on 16 vCPUs (Intel Xeon)."]}